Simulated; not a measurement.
{"title": "Selective deposition: binding and first reactions of Et₂S₂ [diethyl disulfide] on amorphous Al₂O₃ with 7.2 OH per nm²", "series": [{"series": "Selective deposition: Et₂S₂ [diethyl disulfide] on each surface", "what_changes": "the surface"}, {"series": "Selective deposition: each inhibitor on amorphous Al₂O₃ with 7.2 OH per nm²", "what_changes": "the inhibitor"}], "method": {"slab": "The slab was cut from a glass that the learned potential PET-MAD-S 1.6 quenched from the melt, and that r²SCAN+rVV10 relaxed to zero stress. Its lower part is held, and carries three split water molecules. That potential placed the water, and annealed the slab, and r²SCAN+rVV10 then chose among several forms. For this record DFT relaxed all but the 52 held atoms of the slab's 111 (Al₃₆H₁₄O₆₁), in a periodic cell of 10.36 by 10.70 Å at 90° (1.11 nm²) that is 32.5 Å high.", "dft": "Plane-wave PAW DFT, with a cutoff of 540 eV (around which the plane waves fade out), the Γ point alone, Gaussian smearing of 0.01 eV and a dipole correction. Each gas is one molecule in a box, at the same cutoff. Structures were converged on r²SCAN+rVV10's own forces, to 0.03 eV/Å unless a doubt says otherwise, by our optimiser, in which a learned potential only chooses the next point. Each energy is then a single point with a search for lower electronic states, magnetic ones included. The values in HSE06-D3(BJ), optB88-vdW, rev-vdW-DF2 and ωB97M-V are such single points on r²SCAN+rVV10's structures, and not those methods' own minima or saddles.", "search_for_poses": "Poses of the whole molecule were proposed by the learned potential PET-MAD-S 1.6.0 and another learned potential, from 240 starts and by brief heating. DFT relaxed 6 of the lowest. The bound state is the lowest that stayed whole, of those and of the reactions' own starts, and a lower one may exist.", "search_for_reactions": "None of the sorts of reaction that we search suits this molecule and face, so only its binding was calculated. That doesn't show that it can't react.", "states": "All of these are r²SCAN+rVV10's, unless a key names another method. An atom's number is its place in the cell, and a bonded neighbour is any atom within about 1.3 times the sum of the covalent radii, which at a saddle can be a mere contact. An imaginary wavenumber is from DFT's curvature along a direction that the optimiser's model gave, so its size is a lower limit. A slab's gap and edges are those of the whole thin slab at its k-points, surface states and underside included, so they aren't the material's own. Where a molecule has no bound empty level, its LUMO is a state of its box. The dipole is the whole cell's, and is positive where its positive end is on top. Positions are those of the molecule and the atoms that hold it, with the vacuum along +z."}, "known_errors": ["This method's transition states missed our check against measurements: r²SCAN+rVV10 put 18 of 19, mostly of small molecules on silicon and metals, lower against the gas than experiments do, and was off by 0.38 eV on average (76% of their mean size, or 3.7 decades in a rate at 250 °C), and rev-vdW-DF2 by 0.30 eV (59%). A second check judged r²SCAN+rVV10's mean errors by pass marks that we fixed beforehand. Its measurements are mostly of small molecules, and its desorptions mostly of weakly bound ones, near 200 K. The 55 free-energy barriers to desorption from metals were 22% off, mostly too high, which passes, but is no better than guessing one value for all (rev-vdW-DF2 was 30% off, mostly too low, and misses). Without Au and Ag r²SCAN+rVV10's error is 32%, which would miss. The 31 on bare oxides and graphite were 18% off, which passes (rev-vdW-DF2 was 29% off, and misses). The 20 prefactors of desorption were 1.5 decades off, mostly too high, which only just passes, but is no better than guessing one value for all. The 16 free-energy barriers to a first reaction on metals were 26% off, mostly too low, which misses (rev-vdW-DF2 was 26% off, mostly too low, and misses). The 14 free-energy barriers to a layer's decomposition on metals were 51% off, mostly too high, which misses, and is no better than guessing one value for all (rev-vdW-DF2 was 50% off, and misses). The worst was four times too high, in a perfect layer that left its fragments no free site, and 3 more layers gave no value. The 10 chances that a precursor reacts at a collision were 4.2 decades off, too high in 8, which misses, and is no better than guessing one value for all (rev-vdW-DF2 was 4.0 decades off, too high in 8, and misses). About half of those references are our estimates from the dose that saturates a face, whereas the calculation is for its best site. The 12 chances that H₂ or CH₄ reacts at a collision with a metal were 1.6 decades off, too high in 12, which passes (rev-vdW-DF2 was 1.0 decades off, too high in 10, and passes). The 43 full layers' densities were 27% off, which misses. On metals the outcome was right for 42 of 43 molecules that react on heating, and 18 of 27 that leave whole, which misses. Another 5 of its slowest cases hadn't ended. No rate was checked for a precursor of Mo, Ru or Hf, on a native oxide, or for any precursor on a layer.", "In r²SCAN+rVV10, 39 bound states moved by 0.02 eV on average (1% of the binding), and by 0.2 eV at most. The tops of 34 fastest reactions moved by 0.11 eV (11% of the barrier): four were lower by 0.1 to 0.5 eV, and three were higher, the worst by 0.8 and 1.2 eV. Once a slower reaction's top fell by 0.5 eV, which made it the fastest. Both searches share their potentials and their rules for sites, so they can miss the same path.", "Outside the rates, energies are electronic ones, extrapolated to no smearing, with no zero-point, thermal or entropy terms and no spin–orbit coupling. They hold for this slab and coverage, and the slab's size wasn't varied for this case.", "The face is one ideal slab, without steps, defects or impurities other than any that its description names, and it carries one such molecule in each cell.", "These are calculated steps on ideal slabs, and no forecast of whether or where a film grows, even where the methods agree. A rule that we built on such steps called 22 of 50 published cases of selective deposition rightly (44%), where always saying “no selectivity” gets 25.", "The Al₂O₃ slab isn't in its lowest form. The values here count from the slab as it was prepared, unless they say otherwise."], "doubts": ["This is one patch of 1.1 nm² of one glass, whose sites differ from each other and from other patches'."], "binding": {"value": {"quantity": "adsorption energy, which is negative where it binds. With its sign turned it's the barrier to desorption, if none lies in the way of adsorption", "eV": {"r²SCAN+rVV10": -1.1, "HSE06-D3(BJ)": -1.23, "optB88-vdW": -1.26, "rev-vdW-DF2": -1.02, "ωB97M-V": -1.15}, "agreement": "The slab's 5 methods with dispersion agree on the sign, and span 0.24 eV, or 22% of r²SCAN+rVV10's value."}, "relaxed_poses_above_the_lowest_in_r²SCAN+rVV10_eV": "0.00, 0.02, 0.04, 0.04, 0.08, 0.10. These are the relaxations' own energies, before any search for a lower magnetic state.", "held_by": "1 bond between its S and the face's Al and 1 hydrogen bond between its S and the face's H", "shortest_distances_Å": {"its S to the face's Al": 2.57, "its S to the face's H": 2.66}, "states": {"the surface alone": {"bonded_neighbours_Å": {"O71": "H102 0.98, Al89 1.85, Al88 1.87", "Al89": "O90 1.82, O81 1.85, O71 1.85, O56 1.88, O78 1.93"}, "bader_charges_e": {"O71": -1.51, "Al89": 2.59}, "gap_eV": {"r²SCAN+rVV10": 4.59, "HSE06-D3(BJ)": 5.68}, "band_edges_from_the_vacuum_eV": {"r²SCAN+rVV10": {"highest_filled": -6.72, "lowest_empty": -2.14}, "HSE06-D3(BJ)": {"highest_filled": -7.6, "lowest_empty": -1.92}}, "dipole_e_Å": -0.24}, "the free molecule": {"bonded_neighbours_Å": {"S114": "C113 1.83, S115 2.03"}, "bader_charges_e": {"S114": -0.04}, "homo_lumo_gap_eV": {"r²SCAN+rVV10": 4.8, "HSE06-D3(BJ)": 5.65}}, "the bound molecule": {"bonded_neighbours_Å": {"O71": "H102 0.98, Al88 1.85, Al89 1.88", "Al89": "O90 1.82, O81 1.87, O71 1.88, O78 1.96, O56 2.03, S114 2.57", "S114": "C113 1.83, S115 2.05, Al89 2.57"}, "bader_charges_e": {"O71": -1.51, "Al89": 2.58, "S114": -0.16, "sum over the atoms from the gas": 0.03}, "gap_eV": {"r²SCAN+rVV10": 4.19, "HSE06-D3(BJ)": 4.98}, "dipole_e_Å": -0.02}}, "vibrations": {"method": "r²SCAN+rVV10, harmonic, with imaginary wavenumbers written as negative", "moving_atoms": "C4H10S2", "zero_point_energy_less_the_reactants_eV": 0.04, "wavenumbers_per_cm": [3163, 3112, 3099, 3098, 3088, 3076, 3040, 3026, 3022, 3013, 1494, 1488, 1482, 1481, 1471, 1450, 1395, 1391, 1299, 1275, 1261, 1242, 1073, 1060, 1045, 1033, 984, 975, 790, 767, 662, 631, 509, 380, 326, 267, 255, 211, 189, 135, 114, 111, 93, 82, 70, 51, 37, 29]}, "positions_Å": "O56 8.59 5.93 13.54; O71 8.92 6.79 15.95; O78 6.48 7.15 14.85; O81 6.04 4.70 14.87; Al88 9.95 7.01 14.43; Al89 7.61 5.61 15.29; O90 8.67 4.13 15.39; H102 8.65 7.65 16.34; C112 5.60 7.16 19.55; C113 5.97 6.97 18.10; S114 7.00 5.50 17.79; S115 5.91 3.89 18.44; C116 4.35 3.87 17.50; C117 3.64 2.56 17.79; H118 6.49 7.28 20.17; H119 5.03 6.31 19.93; H120 4.99 8.06 19.65; H121 5.09 6.93 17.45; H122 6.60 7.78 17.72; H123 3.74 4.73 17.82; H124 4.58 3.97 16.44; H125 3.46 2.42 18.86; H126 4.23 1.71 17.43; H127 2.67 2.55 17.29"}, "rates": {"about": "Rates are by transition-state theory, from each named method's energies on r²SCAN+rVV10's structures, with a value for each temperature. The spread is the range of the methods' logarithms. rev-vdW-DF2 and optB88-vdW are close kin, so their agreement shows little. Gases are ideal, with their translation, rigid rotation, symmetry number and spin. Calculated vibrations are r²SCAN+rVV10's harmonic ones, of the whole molecule and of the surface's light atoms that it engages. A small imaginary one counts as real, and any under 50 cm⁻¹ is raised to that. Every site is taken to cover 0.2 nm², to match the calculated one, to ignore its neighbours and to trap each molecule that strikes it while it's empty. Desorption follows from that by detailed balance. “At once” marks a constant over kT/h, about 10¹³ s⁻¹, where this theory fails and no spread is given. Tunnelling, other conformers and a weakly bound molecule's free gliding are left out, so the spread isn't the whole error. These are single steps on an ideal face, and not rates of growth.", "celsius": [150, 250, 350, 450], "gas_pressure_Pa": 10, "log10_collisions_with_a_site_per_second": [4.4, 4.3, 4.3, 4.2], "the_whole_molecule": {"vibrations": "calculated", "entropy_of_adsorption_J_per_mol_K_at_250_C_and_1_bar": -176, "desorption": {"log10_prefactor_per_second_at_250_C": 17.3, "arrhenius_activation_energy_eV_at_250_C": {"r²SCAN+rVV10": 0.98, "rev-vdW-DF2": 0.9, "optB88-vdW": 1.14, "HSE06-D3(BJ)": 1.11, "ωB97M-V": 1.03}, "log10_rate_constant_per_second": {"r²SCAN+rVV10": [5.6, 7.8, 9.3, 10.4], "rev-vdW-DF2": [6.5, 8.6, 10.0, 11.0], "optB88-vdW": [3.7, 6.3, 8.0, 9.3], "HSE06-D3(BJ)": [4.1, 6.6, 8.3, 9.5], "ωB97M-V": [5.0, 7.4, 9.0, 10.1], "spread": [2.8, 2.3, 2.0, 1.7]}}, "log10_share_of_sites_taken_if_it_did_not_react": {"r²SCAN+rVV10": [-1.2, -3.5, -5.1, -6.2], "rev-vdW-DF2": [-2.2, -4.3, -5.7, -6.7], "optB88-vdW": [-0.1, -2.0, -3.8, -5.0], "HSE06-D3(BJ)": [-0.2, -2.3, -4.0, -5.3], "ωB97M-V": [-0.8, -3.1, -4.7, -5.8], "spread": [2.1, 2.3, 1.9, 1.7]}}}, "run_times": ["placing of the adsorbate's starts, by geometry alone: 4 s on 4 vCPUs (AMD EPYC).", "relaxations with a learned potential, and not DFT, 2 runs (127 atoms): 2 to 54 s each on one shared H100.", "anneals by molecular dynamics, and relaxations with a learned potential, and not DFT (127 atoms): 39 s on one shared H100.", "search for poses with the learned potential PET-MAD-S 1.6.0 and D3 (127 atoms): 1,427 s on 16 vCPUs (Intel Xeon).", "r²SCAN+rVV10 relaxation, with the learned potential PET-MAD choosing the steps, 8 runs (111 to 127 atoms): 35 to 109 s each on 16 vCPUs (AMD EPYC, Intel Xeon).", "r²SCAN+rVV10 single point, with a search for lower electronic states, 3 runs (111 to 127 atoms): 40 to 166 s each on 16 vCPUs (AMD EPYC, Intel Xeon).", "r²SCAN+rVV10 relaxation of a molecule in the DFT code, with the learned potential PET-MAD choosing the steps (16 atoms): 34 s on 8 vCPUs (Intel Xeon).", "r²SCAN+rVV10 single point of a molecule in the DFT code, with a search for lower electronic states (16 atoms): 41 s on 8 vCPUs (Intel Xeon).", "r²SCAN+rVV10 force constants by finite differences in the DFT code, 2 runs (127 atoms): 387 to 658 s each on 16 vCPUs (AMD EPYC, Intel Xeon).", "r²SCAN+rVV10 force constants by finite differences in the DFT code (16 atoms): 1,580 s on 8 vCPUs (Intel Xeon).", "rev-vdW-DF2 single point, with a search for lower electronic states, 2 runs (111 to 127 atoms): 29 to 44 s each on 16 vCPUs (AMD EPYC).", "optB88-vdW single point, with a search for lower electronic states, 2 runs (111 to 127 atoms): 49 s each on 16 vCPUs (AMD EPYC, Intel Xeon).", "HSE06-D3(BJ) single point, with a search for lower electronic states (111 atoms): 15 s on one H200.", "ωB97M-V single point, with a search for lower electronic states (111 atoms): 27 s on one H200.", "rev-vdW-DF2 single point of a molecule in the DFT code, with a search for lower electronic states (16 atoms): 38 s on 8 vCPUs (Intel Xeon).", "optB88-vdW single point of a molecule in the DFT code, with a search for lower electronic states (16 atoms): 37 s on 8 vCPUs (Intel Xeon).", "HSE06-D3(BJ) single point of a molecule in the DFT code, with a search for lower electronic states (16 atoms): 57 s on 8 vCPUs (Intel Xeon).", "ωB97M-V single point of a molecule in the DFT code, with a search for lower electronic states (16 atoms): 150 s on 8 vCPUs (Intel Xeon).", "HSE06-D3(BJ) single point, with a search for lower electronic states (127 atoms): 165 s on 16 vCPUs (AMD EPYC).", "ωB97M-V single point, with a search for lower electronic states (127 atoms): 899 s on 16 vCPUs (Intel Xeon)."]}